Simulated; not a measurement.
{"formula": "CdGeIrO6", "space_group": "P-31c", "property": "refractive index and optical absorption", "method": {"name": "r²SCAN by independent particles, moved to HSE06's gap, without excitons, local fields, phonons or spin–orbit coupling", "program": "dft", "known_error": "We have no test on magnets, and in our tests on 54 other crystals with direct gaps over 1.2 eV, it missed the refractive index measured below the gap by 3% on average."}, "notes": ["Spin–orbit coupling, which is left out, may change the gap and this spectrum.", "The onsets share the error of HSE06's gap. In our one test on a magnet of a 4d or 5d metal HSE06's gap was about 2 eV wider than the measured one, and in 44 magnetic insulators of 3d metals it missed by 0.7 eV on average.", "The remaining notes are on the crystal's structure and ground state.", "The magnetic orders were compared without spin–orbit coupling, which is strong on Ir, and can change which is lowest.", "r²SCAN can choose the wrong magnetic order, or give one to a crystal that really has none."], "caution": "Some of these results are doubtful; see the notes after them.", "values": {"refractive_index_at_long_wavelengths": 2.67, "electronic_permittivity": 7.11, "refractive_index_at_589_nm": 3.72, "refractive_index_at_589_nm_by_polarisation": {"across c": 4.07, "along c": 2.91}, "birefringence_at_long_wavelengths": 0.449, "birefringence_at_589_nm": 1.432, "abbe_number": null, "onset_of_direct_absorption_at_1_per_μm_eV": 1.75, "onset_above_band_gap_eV": 0.1, "onset_of_direct_absorption_at_10_per_μm_eV": 2.02, "direct_absorption_at_589_nm_per_μm": 19, "efficiency_of_an_ideal_solar_cell_0.5_μm_thick_by_direct_absorption_percent": 26.3}, "structure": {"cell": {"a": 5.058, "c": 9.579}, "sites": [["Cd", "2b", 0, 0, 0], ["Ge", "2c", "1/3", "2/3", 0.25], ["Ir", "2d", "2/3", "1/3", 0.25], ["O", "12i", 0.0047, 0.3704, 0.1419]], "relaxed_in": "r²SCAN", "starting_structure": "a calculated one from the Alexandria database"}, "ground_state": {"method": "r²SCAN", "program": "dft", "energy_above_hull_meV_per_atom": 41, "magnetic_order": "antiferromagnetic", "kind_of_order_is_decided_in_this_method": false}, "notes_on_the_results": {"notes": ["Every transition is moved up by 1.15 eV, which makes the least direct gap 1.67 eV, as in HSE06. That is also its band gap, to within 0.02 eV.", "The transition across r²SCAN's least direct gap is forbidden or nearly so: its Kane energy 2|p|²/m is under 0.01 eV. No transition at that point up to 3.0 eV higher has a mean Kane energy of 1 eV.", "The polarisations' onsets lie close together: their spread, from where one reaches 1 per μm to where all do, is 0.08 eV.", "Up to 9 eV, the mean ε₂, smoothed by 0.1 eV, has peaks of 9.4 at 2.4 eV, 6.6 at 3.3 eV and 6.2 at 8.3 eV.", "Light of 589 nm lies above the direct gap, so the index there is the real part of a complex one, which we haven't tested and which can change fast with the wavelength. The mean index doesn't rise from 656 nm to 486, where it is 3.43 and 2.29, so it has no Abbe number.", "Sunlight (AM1.5G) offers 23.9 mA/cm² above the band gap of 1.65 eV, of which a film 500 nm thick on a mirror, with no reflection at its front, absorbs 21.1. With only the radiative loss of a perfect absorber with that gap, a film's efficiency would be 26.3%. That is as uncertain as the absorption near the edge.", "The shift exceeds the gap that it corrects, so the strength of the absorption near the edge is uncertain. Where that absorption is strong, the index is uncertain too, even at long wavelengths. In a magnet one shift for all transitions is crude, and those within an ion's own shell, which colour many such crystals, are missing. Its magnetic order, with its orbitals, has less symmetry than the given structure, and so adds to any difference between polarisations. Domains, or warmth, would average that part out. If p, d or f levels of Ir form a band edge, spin–orbit coupling mixes them, which can brighten a weak or forbidden transition, though not one that parity forbids.", "The order of its spins splits polarisations that the given structure makes alike, so the spread of the onsets is unsure, and the birefringence may owe something to that order.", "HSE06 can hold up moments and open a false gap in a compound of a 4d or 5d metal that is really a metal, as many ruthenates and molybdates are.", "The remaining notes are on the crystal's structure and ground state.", "The magnetic order is undecided, since the states that were compared may fill their orbitals differently.", "Without a U, the gap in r²SCAN of a compound with moments on an open d shell can be several times too narrow."]}, "run_times": {"this_property": ["HSE06 single point with band energies (36 atoms, 16 k-points, bands at 8 k-points, spin-polarised): 3.1 min on 16 vCPUs (Intel Xeon).", "r²SCAN single point with independent-particle optics (36 atoms, 90 k-points, 45-point k-mesh for the optics, 291 bands, k·p interpolation between the k-points, spin-polarised): 45 s on 16 vCPUs (AMD EPYC).", "r²SCAN single point with independent-particle optics (36 atoms, 90 k-points, 1 k-point for the optics, 65 empty bands, spin-polarised): 59 s on 16 vCPUs (Intel Xeon).", "Together these used 77 vCPU-minutes."]}}